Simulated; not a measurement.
{"formula": "HgZnO2", "space_group": "R-3m", "property": "Seebeck coefficient against doping and temperature", "of": {"carriers": "electrons"}, "method": {"name": "Boltzmann equation at a constant relaxation time, on HSE06's bands with spin–orbit coupling, as our own script fitted them to its levels and r²SCAN's", "program": "The DFT code and BoltzTraP2 26.3.1", "known_error": "In our only tests with gaps over 1 eV in r²SCAN, on three oxides and TiCoSb, whose gaps reach 2.2 eV, it fell short of all 14 measured coefficients, typically by a third."}, "notes": ["BoltzTraP2 interpolated the bands from 497 k-points that symmetry leaves distinct, and misses further points near the edges by about 1 meV.", "Each mass is that of one parabolic band with as many electrons and the same conductivity or Seebeck coefficient.", "The values without an axis are for grains of all orientations side by side.", "While one sign of carrier conducts, the coefficient depends on how the relaxation time changes with energy, and not on its length. The second set of values has scattering in proportion to the density of states, which in doped crystals missed measurements by more, nearly always falling short, and sometimes had the wrong sign.", "Doping only moves the Fermi level in the static crystal's bands, which is crude at 10²¹ per cm³. Phonon drag and polarons are left out, and whether the crystal can be so doped or so heated isn't calculated.", "The remaining notes are on the crystal's structure and ground state.", "The gap of an oxide of Zn, Cd, In or tetravalent Sn in r²SCAN is often half the real one."], "values": {"net_doping_per_cm3": [1e+18, 1e+19, 1e+20, 1e+21], "seebeck_coefficient_microvolt_per_K": {"300 K": [-386, -201, -114, -46], "600 K": [-547, -356, -209, -87], "900 K": [-649, -453, -274, -120]}, "seebeck_coefficient_with_scattering_by_density_of_states_microvolt_per_K": {"300 K": [-328, -146, -3, -25], "600 K": [-424, -231, -70, -47], "900 K": [-502, -307, -134, -65]}, "seebeck_coefficient_by_axis_microvolt_per_K": {"a": {"300 K": [-390, -206, -145, -49], "600 K": [-582, -392, -240, -93], "900 K": [-680, -484, -298, -127]}, "c": {"300 K": [-384, -196, -81, -36], "600 K": [-507, -315, -162, -70], "900 K": [-598, -403, -227, -100]}}, "conductivity_over_relaxation_time_1e18_per_ohm_m_s": {"300 K": [0.073, 0.72, 6.8, 61], "600 K": [0.069, 0.69, 6.6, 60], "900 K": [0.065, 0.65, 6.3, 58]}, "conductivity_over_relaxation_time_by_axis_1e18_per_ohm_m_s": {"a": {"300 K": [0.049, 0.49, 5.4, 69], "600 K": [0.055, 0.55, 6.0, 68], "900 K": [0.06, 0.61, 6.3, 66]}, "c": {"300 K": [0.12, 1.2, 9.7, 46], "600 K": [0.098, 0.95, 7.8, 45], "900 K": [0.074, 0.73, 6.5, 43]}}, "fermi_level_above_the_conduction_band_bottom_eV": {"300 K": [-0.05, 0.02, 0.15, 0.35], "600 K": [-0.16, -0.04, 0.11, 0.34], "900 K": [-0.32, -0.14, 0.05, 0.32]}, "conductivity_mass_in_electron_masses": {"300 K": [0.39, 0.39, 0.41, 0.46], "600 K": [0.41, 0.41, 0.43, 0.47], "900 K": [0.43, 0.44, 0.44, 0.48]}, "seebeck_mass_in_electron_masses": {"300 K": [0.43, 0.45, 0.91, 1.5], "600 K": [0.75, 0.79, 1.1, 1.5], "900 K": [1.1, 1.1, 1.3, 1.5]}, "highest_power_factor_over_relaxation_time_1e10_W_per_m_K2_s": {"300 K": 17, "600 K": 49, "900 K": 86}, "doping_at_that_power_factor_per_cm3": {"300 K": 3e+20, "600 K": 6e+20, "900 K": 8e+20}, "seebeck_coefficient_at_that_power_factor_microvolt_per_K": {"300 K": -87, "600 K": -118, "900 K": -135}, "with_a_coefficient_of_at_least_100_microvolt_per_K": {"highest_power_factor_over_relaxation_time_1e10_W_per_m_K2_s": {"300 K": 16}, "doping_at_that_power_factor_per_cm3": {"300 K": 2e+20}, "seebeck_coefficient_at_that_power_factor_microvolt_per_K": {"300 K": -101}}, "gap_of_these_bands_eV": 2.28}, "structure": {"cell": {"a": 3.207, "c": 18.123}, "sites": [["Hg", "3a", 0, 0, 0], ["Zn", "3b", 0, 0, 0.5], ["O", "6c", 0, 0, 0.1095]], "relaxed_in": "r²SCAN", "starting_structure": "a calculated one from the Alexandria database"}, "ground_state": {"method": "r²SCAN", "program": "dft", "energy_above_hull_meV_per_atom": 58, "magnetic_order": "none"}, "notes_on_the_results": {"notes": ["The bands are r²SCAN's, corrected by a fit to HSE06's own levels at 68 k-points. Near the edges the fit misses a point that is left out of it by about 2 meV, on average.", "The bands have a gap of 2.28 eV, against a gap of 1.12 eV in r²SCAN with spin–orbit coupling.", "Within 0.3 eV of their bottom, the conduction bands have minima at Γ (one valley) and at a point near k = (0.48, 0, 0.91) (6 valleys, 0.17 eV higher). Here k is in the reciprocal axes of the conventional cell. Valleys with a barrier of under 15 meV between them count as one.", "The highest power factor is sought among the dopings of 10¹⁷ to 10²¹ per cm³ that give the coefficient the carriers' own sign, and leave the Fermi level within 0.5 eV of the gap. At 300 K its coefficient is under 100 μV/K in size, so the carriers' own conduction of heat would leave a poor thermoelectric."]}, "run_times": {"this_property": ["r²SCAN+SOC single point with band energies, 5 runs (4 atoms, 196 k-points): from 9 s (bands at 28 k-points) to 15 s (bands at 91 k-points) on 4 vCPUs (AMD EPYC), summing to 59 s.", "r²SCAN+SOC single point with band energies (4 atoms, 196 k-points, bands at 275 k-points): 9 s on 16 vCPUs (AMD EPYC).", "Gaussian-process model of a hybrid's correction to the bands, 3 runs: 1 to 2 s each on 4 vCPUs (AMD EPYC), summing to 5 s.", "HSE06+SOC single point with band energies, 2 runs (4 atoms, 196 k-points, light settings): 27 s (bands at 22 k-points) and 34 s (bands at 18 k-points) on 16 vCPUs (AMD EPYC).", "BoltzTraP2, band interpolation and Boltzmann transport (4 atoms, 5 bands, 497 irreducible k-points): 12 s on 4 vCPUs (AMD EPYC).", "BoltzTraP2, band interpolation and search for valleys (4 atoms, 5 bands, 497 irreducible k-points): 8 s on 4 vCPUs (AMD EPYC).", "Together these used 24 vCPU-minutes."]}}